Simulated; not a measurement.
{"material": "amorphous SiO₂/largely crystalline HfO₂ with an oxide layer of 75% Li and 25% Dy", "family": "dipole layers between amorphous silica and largely crystalline hafnia", "design": {"dopant": "Li", "codopant": "Dy", "share": 25}, "added_cations_1e14_per_cm2": {"Dy": 1.81, "Li": 5.44}, "method": "Learned potentials made this structure. NEP89 quenched the two films, and PET-MAD relaxed them, and then, with every mass set to 25 u, melted the middle of the stack at 5000 K, held it at 3200 K for 4.5 ps, cooled it to 1400 K in 9 ps and then to 100 K, and relaxed it. r²SCAN in our DFT code at 500 eV (PAW, Γ point, dipole correction) then relaxed it for up to 12 steps, towards 0.12 eV/Å. Atoms tagged 0 stayed where the potentials put them, and those tagged 2 moved as one body. The undoped stacks' and crystalline oxides' values were calculated beforehand in our DFT code, with the same PAW files. A threshold shift is the vacuum step of a blank, which is the same stack with a layer of HfO₂, less this stack's. The learned potential is poor for open 4f shells, so it melted Y in place of Dy, and only the DFT relaxation tells the two apart. There Dy is trivalent, with its 4f electrons held in the core, so their levels are left out of the gap.", "check_against_measurements": "This method missed its check: for six elements, differences between mean shifts were 0.32 V off, where 0.25 was allowed and predicting no change gives 0.44. That supports a large change's direction, and not its size. The other quantities are unchecked. Measured with Dy alone, in other stacks: about −0.25 V from a 1 nm cap, of which an unknown share reached the interface (Van Elshocht et al., Journal of Vacuum Science and Technology B 27, 209, 2009). No measured shift was compared for Li.", "limits": "There is no silicon channel, gate metal or fixed charge, and the layer was put at the interface by hand. The potentials have no explicit long-range electrostatics. PET-MAD's energies favour large dipoles more than r²SCAN's do, so it probably exaggerates differences between layers. The slab's free faces can set its gap. The melt's height is fixed by an assumed volume for each oxide, which the added thickness mostly repeats.", "note": "This is one small glass. Its step scatters from glass to glass by 0.6 to 1.2 V, depending on the layer, so only the mean of many is a prediction. A state's shares are as our DFT code divides it among the atoms, and another division would give other shares.", "caution": "Some of these results are doubtful; see the notes after them.", "zero_of_the_shifts": "The blank only adds HfO₂ to HfO₂, which should shift nothing, yet its vacuum step lies 0.26 ± 0.05 V from that of the stack with no layer, for an unknown cause. So the zero of these shifts is unsure by about that much, and those from the blank were mostly more negative than the measured ones.", "threshold_shift_of_all_cells_V": {"mean": -0.707, "standard_error": 0.075, "cells": 128, "mean_from_the_stack_with_no_layer": -0.443}, "r2SCAN": {"vacuum_step_hafnia_less_silica_eV": -1.38, "slab_gap_eV": 4.136, "highest_filled_state_shares": {"O": 0.95, "Si": 0.03, "Hf": 0.01, "Li": 0.0, "Dy": 0.0}, "lowest_empty_state_shares": {"O": 0.39, "Si": 0.0, "Hf": 0.61, "Li": 0.0, "Dy": 0.0}, "threshold_shift_V": 0.632, "largest_force_left_eV_per_angstrom": 0.081, "dopants": {"Dy": {"effective_coordination_number": 4.38, "oxygen_bond_angstrom": 2.177, "share_of_its_oxygens_on_Si": 0.56, "share_of_its_oxygens_on_Hf": 0.56}, "Li": {"effective_coordination_number": 2.94, "oxygen_bond_angstrom": 1.959, "share_of_its_oxygens_on_Si": 0.75, "share_of_its_oxygens_on_Hf": 0.5}}, "Si_O_Si_bridges": 41, "oxygens_on_one_Si": 14, "O_O_bonds": 0}, "structure_from_the_learned_potentials": {"cell_angstrom": [10.5, 10.5, 28.0], "elements": "O Si Si O Si Si O O O O O O O O Si Si O Si O O Si O Si O O O O O O O O O Si Si Si Si O Si O O O O O O O O O Si Si Si O O Si O Si Si Si O O Si O Si O O O O O O O O Si O O O O Hf O Hf Hf O O Hf O O Hf O O O O O O O O O Hf O O O O Hf Hf O Hf Hf Hf O O Hf O Hf O O Hf Hf Hf O Hf O Hf Hf O Hf O O O O O O O O O O O O Hf O O Hf O O Hf Hf O O Li O O O O Li Li O Li O Li Dy Li Dy", "tags": "00111101010010011110101010000111100000111001111110000100010111100000100121211221211121122222111212121221122221222221121211111112212111122221121211111111111111", "positions_angstrom": [[3.792, 8.636, 7.753], [7.759, 6.128, 6.02], [8.543, 1.111, 8.771], [5.277, 0.094, 13.446], [10.203, 8.901, 8.809], [1.741, 9.532, 11.084], [2.529, 9.743, 5.824], [3.907, 4.947, 9.891], [0.84, 8.974, 7.627], [9.564, 7.456, 8.841], [9.82, 1.981, 8.156], [0.315, 0.647, 6.136], [0.426, 9.21, 10.206], [5.934, 2.507, 5.73], [5.158, 8.145, 8.494], [6.406, 0.795, 12.478], [0.189, 5.978, 12.211], [3.193, 0.99, 9.17], [5.529, 3.068, 10.201], [5.305, 6.587, 8.112], [1.13, 0.919, 13.485], [7.894, 6.068, 7.631], [7.172, 3.86, 13.565], [7.062, 10.428, 5.684], [5.645, 0.657, 10.973], [6.581, 5.103, 5.572], [7.075, 1.338, 7.882], [5.059, 8.904, 5.447], [7.426, 7.683, 5.611], [5.257, 8.336, 10.047], [1.956, 8.19, 11.983], [7.7, 1.615, 10.039], [9.079, 5.852, 11.709], [0.003, 4.905, 6.159], [1.467, 10.311, 6.909], [2.9, 5.617, 5.953], [6.392, 8.9, 7.752], [5.436, 4.038, 6.037], [3.622, 3.464, 12.175], [5.736, 4.558, 13.878], [7.621, 10.238, 12.428], [0.161, 3.307, 6.006], [8.515, 2.015, 5.833], [8.241, 4.684, 12.564], [0.612, 7.661, 14.246], [1.013, 2.507, 13.206], [2.899, 2.384, 10.009], [9.688, 0.678, 15.475], [5.978, 1.611, 9.65], [7.073, 1.446, 6.263], [10.377, 5.223, 7.758], [4.625, 1.343, 8.461], [3.629, 8.592, 6.117], [9.025, 5.287, 10.12], [6.535, 8.962, 6.113], [9.963, 1.967, 6.536], [4.356, 5.309, 8.377], [2.339, 0.254, 14.3], [9.2, 5.596, 5.438], [4.017, 3.497, 10.646], [2.927, 10.184, 10.154], [1.336, 6.976, 12.986], [9.037, 10.072, 8.689], [1.372, 5.433, 5.485], [4.016, 4.548, 5.366], [2.956, 5.472, 7.579], [5.168, 4.098, 7.653], [2.117, 0.875, 7.982], [1.263, 0.334, 11.946], [3.246, 7.139, 5.545], [9.157, 5.873, 8.611], [8.192, 1.147, 15.685], [4.282, 7.542, 22.634], [4.358, 1.641, 15.569], [0.784, 10.356, 22.589], [6.063, 10.324, 18.446], [4.26, 9.114, 18.987], [0.784, 3.736, 21.099], [4.284, 8.988, 21.112], [10.192, 0.187, 13.988], [6.036, 5.151, 20.617], [2.717, 5.339, 18.519], [7.767, 3.95, 18.911], [7.832, 9.217, 18.931], [4.283, 3.735, 21.101], [6.009, 3.528, 17.023], [0.818, 4.383, 18.906], [6.036, 10.401, 20.627], [0.783, 5.102, 22.574], [7.782, 10.355, 22.588], [7.786, 5.103, 22.574], [2.534, 5.15, 20.618], [9.532, 4.193, 16.928], [0.166, 1.987, 15.635], [2.654, 10.454, 18.544], [7.781, 2.298, 22.63], [7.526, 6.404, 18.234], [7.781, 7.542, 22.633], [9.945, 9.967, 16.567], [6.033, 6.398, 22.204], [4.55, 6.266, 14.313], [4.282, 2.296, 22.632], [0.784, 8.99, 21.114], [0.76, 3.032, 17.257], [7.922, 2.809, 16.899], [2.534, 2.621, 20.817], [9.534, 7.875, 20.822], [7.784, 8.989, 21.113], [9.532, 10.402, 20.632], [5.995, 5.188, 18.333], [6.033, 7.875, 20.821], [2.533, 10.402, 20.63], [9.533, 6.396, 22.204], [9.532, 1.154, 22.213], [2.533, 6.397, 22.204], [0.772, 9.603, 18.931], [9.315, 5.46, 18.479], [0.784, 2.298, 22.629], [9.41, 0.044, 18.538], [6.033, 1.15, 22.211], [2.75, 9.518, 16.806], [4.114, 10.196, 15.02], [2.598, 6.012, 13.453], [2.19, 1.719, 17.788], [9.998, 7.067, 17.579], [5.51, 9.486, 16.69], [4.514, 1.131, 18.489], [9.533, 2.623, 20.819], [4.288, 10.354, 22.586], [5.184, 6.187, 16.351], [4.285, 5.101, 22.574], [4.442, 6.466, 18.762], [6.682, 2.359, 12.921], [7.487, 1.159, 18.156], [4.217, 7.834, 17.158], [9.534, 5.15, 20.617], [6.032, 2.622, 20.818], [7.782, 3.737, 21.1], [2.534, 7.876, 20.822], [4.231, 3.934, 18.954], [4.109, 2.636, 17.223], [2.533, 1.152, 22.212], [3.857, 8.076, 15.09], [0.784, 7.542, 22.633], [9.259, 9.426, 12.783], [8.42, 7.312, 11.812], [2.363, 6.902, 17.343], [2.592, 4.074, 16.876], [9.915, 1.89, 18.199], [9.921, 3.242, 14.239], [8.269, 7.894, 17.593], [5.6, 7.277, 13.161], [2.161, 4.14, 13.076], [8.023, 3.59, 14.902], [1.664, 2.248, 11.435], [0.892, 8.166, 16.318], [4.714, 2.845, 13.634], [6.535, 8.401, 11.717]]}, "structure_after_r2SCAN": {"cell_angstrom": [10.5, 10.5, 28.0], "elements": "O Si Si O Si Si O O O O O O O O Si Si O Si O O Si O Si O O O O O O O O O Si Si Si Si O Si O O O O O O O O O Si Si Si O O Si O Si Si Si O O Si O Si O O O O O O O O Si O O O O Hf O Hf Hf O O Hf O O Hf O O O O O O O O O Hf O O O O Hf Hf O Hf Hf Hf O O Hf O Hf O O Hf Hf Hf O Hf O Hf Hf O Hf O O O O O O O O O O O O Hf O O Hf O O Hf Hf O O Li O O O O Li Li O Li O Li Dy Li Dy", "tags": "00111101010010011110101010000111100000111001111110000100010111100000100121211221211121122222111212121221122221222221121211111112212111122221121211111111111111", "positions_angstrom": [[3.792, 8.636, 7.753], [7.759, 6.128, 6.02], [8.544, 1.12, 8.769], [5.176, 0.475, 13.399], [10.183, 8.915, 8.783], [1.665, 9.709, 11.05], [2.529, 9.743, 5.824], [3.919, 5.008, 9.897], [0.84, 8.974, 7.627], [9.57, 7.461, 8.819], [9.82, 1.981, 8.156], [0.315, 0.647, 6.136], [0.391, 9.293, 10.163], [5.934, 2.507, 5.73], [5.158, 8.145, 8.494], [6.386, 1.038, 12.464], [0.119, 6.193, 12.173], [3.187, 1.052, 9.159], [5.508, 3.096, 10.177], [5.305, 6.587, 8.112], [0.969, 1.251, 13.285], [7.894, 6.068, 7.631], [7.016, 4.163, 13.449], [7.062, 10.428, 5.684], [5.696, 0.694, 10.937], [6.581, 5.103, 5.572], [7.075, 1.338, 7.882], [5.059, 8.904, 5.447], [7.426, 7.683, 5.611], [5.203, 8.368, 10.041], [1.911, 8.406, 11.976], [7.721, 1.692, 10.016], [9.029, 6.048, 11.64], [0.003, 4.905, 6.159], [1.467, 10.311, 6.909], [2.9, 5.617, 5.953], [6.392, 8.9, 7.752], [5.436, 4.038, 6.037], [3.552, 3.548, 12.129], [5.579, 4.878, 13.703], [7.584, 10.469, 12.521], [0.161, 3.307, 6.006], [8.515, 2.015, 5.833], [8.179, 4.912, 12.502], [0.432, 7.987, 14.117], [0.838, 2.819, 12.936], [2.888, 2.479, 9.926], [9.525, 1.181, 15.32], [5.98, 1.649, 9.608], [7.073, 1.446, 6.263], [10.377, 5.223, 7.758], [4.625, 1.343, 8.461], [3.629, 8.592, 6.117], [9.023, 5.335, 10.121], [6.535, 8.962, 6.113], [9.963, 1.967, 6.536], [4.356, 5.309, 8.377], [2.176, 0.631, 14.128], [9.2, 5.596, 5.438], [4.001, 3.549, 10.622], [2.918, 10.298, 10.188], [1.231, 7.222, 12.947], [8.998, 10.072, 8.647], [1.372, 5.433, 5.485], [4.016, 4.548, 5.366], [2.956, 5.472, 7.579], [5.168, 4.098, 7.653], [2.117, 0.875, 7.982], [1.093, 0.551, 11.795], [3.246, 7.139, 5.545], [9.157, 5.873, 8.611], [8.016, 1.574, 15.585], [4.095, 8.131, 22.441], [4.151, 2.105, 15.396], [0.598, 10.946, 22.396], [5.873, 10.86, 18.27], [4.072, 9.659, 18.808], [0.597, 4.326, 20.906], [4.098, 9.577, 20.919], [10.042, 0.593, 13.872], [5.849, 5.741, 20.424], [2.53, 5.86, 18.331], [7.594, 4.513, 18.733], [7.649, 9.759, 18.732], [4.096, 4.325, 20.908], [5.832, 3.992, 16.882], [0.638, 4.908, 18.716], [5.849, 10.991, 20.434], [0.596, 5.691, 22.381], [7.595, 10.945, 22.395], [7.599, 5.692, 22.381], [2.347, 5.74, 20.425], [9.36, 4.762, 16.741], [-0.051, 2.538, 15.413], [2.459, 11.003, 18.351], [7.594, 2.887, 22.437], [7.338, 6.94, 17.993], [7.594, 8.132, 22.44], [9.85, 10.501, 16.426], [5.846, 6.987, 22.011], [4.457, 6.646, 14.228], [4.095, 2.885, 22.439], [0.597, 9.579, 20.921], [0.568, 3.593, 17.03], [7.78, 3.302, 16.772], [2.348, 3.211, 20.624], [9.347, 8.464, 20.629], [7.597, 9.578, 20.92], [9.346, 10.991, 20.439], [5.823, 5.704, 18.135], [5.846, 8.464, 20.628], [2.346, 10.992, 20.437], [9.346, 6.986, 22.011], [9.345, 1.744, 22.02], [2.346, 6.987, 22.011], [0.59, 10.162, 18.766], [9.132, 6.021, 18.279], [0.597, 2.888, 22.436], [9.219, 0.596, 18.354], [5.846, 1.74, 22.018], [2.592, 10.02, 16.638], [3.951, 10.626, 14.9], [2.488, 6.271, 13.43], [1.977, 2.256, 17.587], [9.828, 7.633, 17.411], [5.336, 9.97, 16.528], [4.316, 1.659, 18.277], [9.346, 3.212, 20.625], [4.101, 10.943, 22.393], [5.015, 6.613, 16.233], [4.098, 5.691, 22.381], [4.265, 6.99, 18.599], [6.624, 2.632, 12.819], [7.293, 1.699, 18.046], [4.042, 8.327, 17.018], [9.348, 5.74, 20.424], [5.845, 3.212, 20.625], [7.596, 4.326, 20.906], [2.347, 8.466, 20.629], [4.035, 4.47, 18.759], [3.92, 3.162, 17.02], [2.347, 1.742, 22.019], [3.698, 8.487, 14.946], [0.597, 8.132, 22.44], [9.214, 9.627, 12.865], [8.354, 7.497, 11.663], [2.178, 7.443, 17.201], [2.405, 4.611, 16.663], [9.685, 2.453, 17.956], [9.73, 3.678, 13.889], [8.085, 8.443, 17.381], [5.62, 7.655, 13.188], [2.095, 4.377, 12.933], [7.844, 3.98, 14.806], [1.5, 2.51, 11.205], [0.734, 8.688, 16.137], [4.604, 3.052, 13.619], [6.528, 8.671, 11.644]]}, "notes_on_the_results": {"known_limit": "Where our DFT code holds a lanthanide's 4f shell in the core, it uses pslibrary's PAW files with an added f projector. That projector was set by agreement with VASP, so a repeat in VASP isn't wholly independent. "}, "run_times": ["melt and quench of 2 cells with the learned potential PET-MAD, 64 runs (158 atoms): 2,567 to 4,824 s each on 4 vCPUs (AMD EPYC, Intel Xeon).", "r²SCAN relaxation in our DFT code, 128 runs (158 atoms): 110 to 700 s each on 16 vCPUs (AMD EPYC, Intel Xeon).", "HSE06 single point in our DFT code, 4 runs (158 atoms): 462 to 659 s each on 16 vCPUs (AMD EPYC)."]}